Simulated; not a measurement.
{"material": "amorphous SiO₂/largely crystalline HfO₂ with an oxide layer of 75% Pb and 25% Ta", "family": "dipole layers between amorphous silica and largely crystalline hafnia", "design": {"dopant": "Pb", "codopant": "Ta", "share": 25}, "added_cations_1e14_per_cm2": {"Pb": 5.44, "Ta": 1.81}, "method": "Learned potentials made this structure. NEP89 quenched the two films, and PET-MAD relaxed them, and then, with every mass set to 25 u, melted the middle of the stack at 5000 K, held it at 3200 K for 4.5 ps, cooled it to 1400 K in 9 ps and then to 100 K, and relaxed it. r²SCAN at 500 eV (PAW, Γ point, dipole correction) then relaxed it for up to 12 steps, towards 0.12 eV/Å. Atoms tagged 0 stayed where the potentials put them, and those tagged 2 moved as one body. The undoped stacks' and crystalline oxides' values were calculated beforehand in the DFT code, with the same PAW files. A threshold shift is the vacuum step of a blank, which is the same stack with a layer of HfO₂, less this stack's.", "check_against_measurements": "This method missed its check: for six elements, differences between mean shifts were 0.32 V off, where 0.25 was allowed and predicting no change gives 0.44. That supports a large change's direction, and not its size. The other quantities are unchecked. No measured shift was compared for Pb.", "limits": "There is no silicon channel, gate metal or fixed charge, and the layer was put at the interface by hand. The potentials have no explicit long-range electrostatics. PET-MAD's energies favour large dipoles more than r²SCAN's do, so it probably exaggerates differences between layers. The slab's free faces can set its gap. The melt's height is fixed by an assumed volume for each oxide, which the added thickness mostly repeats.", "note": "This is one small glass. Its step scatters from glass to glass by 0.6 to 1.2 V, depending on the layer, so only the mean of many is a prediction. A state's shares are as the DFT code divides it among the atoms, and another division would give other shares.", "zero_of_the_shifts": "The blank only adds HfO₂ to HfO₂, which should shift nothing, yet its vacuum step lies 0.26 ± 0.05 V from that of the stack with no layer, for an unknown cause. So the zero of these shifts is unsure by about that much, and those from the blank were mostly more negative than the measured ones.", "threshold_shift_of_all_cells_V": {"mean": -0.718, "standard_error": 0.073, "cells": 128, "mean_from_the_stack_with_no_layer": -0.453}, "r2SCAN": {"vacuum_step_hafnia_less_silica_eV": -0.447, "slab_gap_eV": 3.023, "highest_filled_state_shares": {"O": 0.95, "Si": 0.0, "Hf": 0.05, "Pb": 0.0, "Ta": 0.0}, "lowest_empty_state_shares": {"O": 0.34, "Si": 0.01, "Hf": 0.03, "Pb": 0.51, "Ta": 0.1}, "threshold_shift_V": -1.414, "largest_force_left_eV_per_angstrom": 0.055, "dopants": {"Pb": {"effective_coordination_number": 3.19, "oxygen_bond_angstrom": 2.295, "share_of_its_oxygens_on_Si": 0.19, "share_of_its_oxygens_on_Hf": 0.75}, "Ta": {"effective_coordination_number": 5.3, "oxygen_bond_angstrom": 1.957, "share_of_its_oxygens_on_Si": 0.3, "share_of_its_oxygens_on_Hf": 0.5}}, "Si_O_Si_bridges": 45, "oxygens_on_one_Si": 6, "O_O_bonds": 0}, "structure_from_the_learned_potentials": {"cell_angstrom": [10.5, 10.5, 30.0], "elements": "O O O O Si O Si O O O O O Si O O Si Si Si O Si Si O O O Si O Si O O Si O O O Si O O O O O Si Si O O Si O O O O O Si Si O O O O O O Si Si O Si O O O Si Si O O Si O O Si O Hf Hf O O O O O O O O O O O O Hf O O Hf Hf O O O Hf Hf O O Hf O Hf Hf O Hf Hf Hf Hf O O Hf O Hf O O O O O O O O O O Hf O O O O Hf Hf Hf Hf O O O O Hf O Hf O O Hf O O O O Pb Pb O Pb Pb O Pb Pb Ta O Ta O O O O O O", "tags": "0100111100100001010001101111000100100000111011001000101111110001101011012121122222111221122212221112111211211122221211112111212221121222222121111111111111111111111", "positions_angstrom": [[7.958, 3.794, 7.807], [6.401, 8.669, 10.128], [5.118, 6.359, 5.507], [9.864, 5.05, 6.256], [2.88, 9.67, 9.73], [3.135, 3.774, 9.647], [1.213, 2.902, 13.113], [5.513, 9.773, 12.083], [9.252, 0.925, 7.959], [0.346, 1.408, 5.826], [1.437, 2.408, 14.657], [6.62, 9.999, 7.821], [1.799, 3.466, 8.77], [5.679, 4.941, 7.596], [5.818, 0.955, 5.648], [10.418, 7.746, 12.4], [1.825, 1.175, 6.503], [5.38, 8.276, 12.958], [1.164, 7.209, 6.714], [4.845, 2.131, 6.199], [5.746, 4.946, 5.963], [6.473, 3.616, 9.868], [6.392, 2.387, 12.219], [1.703, 10.051, 6.509], [3.27, 4.383, 11.165], [4.102, 7.336, 12.692], [7.808, 6.394, 11.945], [7.342, 4.862, 12.075], [5.318, 7.782, 7.837], [0.31, 5.913, 7.288], [3.46, 8.271, 6.162], [4.804, 4.462, 11.629], [8.858, 8.914, 8.988], [5.643, 9.071, 8.77], [2.852, 8.652, 10.984], [2.117, 8.838, 8.588], [7.311, 4.863, 5.499], [4.976, 3.59, 5.447], [1.847, 2.175, 7.791], [2.095, 8.552, 6.989], [9.331, 7.483, 9.582], [0.808, 1.593, 12.221], [7.537, 0.45, 10.1], [9.296, 1.217, 6.329], [9.214, 6.665, 12.78], [0.102, 4.06, 13.125], [4.357, 10.012, 9.088], [9.771, 6.56, 8.314], [8.148, 6.704, 10.388], [6.4, 3.652, 8.28], [5.002, 7.804, 6.237], [8.697, 2.614, 5.753], [10.429, 7.819, 10.763], [8.28, 0.032, 5.78], [10.136, 0.372, 10.263], [8.039, 9.738, 12.279], [2.702, 5.898, 11.011], [8.909, 0.039, 9.266], [6.922, 9.858, 11.144], [10.206, 9.029, 13.348], [6.719, 10.214, 6.184], [3.318, 1.574, 5.925], [5.481, 2.404, 7.709], [0.773, 2.841, 9.914], [0.848, 1.365, 10.615], [8.514, 4.124, 6.311], [2.222, 0.57, 10.194], [6.064, 8.851, 5.559], [6.271, 3.782, 11.456], [6.678, 7.37, 12.602], [1.253, 4.799, 8.021], [2.745, 7.283, 11.832], [6.379, 2.391, 22.729], [9.096, 9.424, 20.404], [7.844, 2.389, 24.122], [9.157, 3.193, 15.755], [5.976, 7.882, 17.038], [1.126, 5.892, 22.732], [1.127, 9.396, 22.729], [1.129, 2.394, 22.739], [9.102, 9.404, 22.532], [3.89, 7.645, 24.488], [7.779, 0.568, 20.328], [7.014, 0.407, 17.303], [5.216, 9.494, 19.014], [6.696, 4.137, 24.551], [3.854, 9.406, 22.533], [3.562, 2.441, 20.45], [8.038, 8.799, 15.262], [3.889, 4.143, 24.499], [5.266, 7.64, 23.023], [7.849, 5.888, 24.121], [7.839, 8.323, 19.334], [1.452, 7.644, 24.541], [9.105, 2.392, 22.54], [5.26, 0.642, 23.021], [6.385, 4.201, 19.423], [2.556, 7.704, 20.751], [2.316, 6.036, 18.847], [0.01, 0.644, 23.024], [5.001, 0.73, 20.886], [6.052, 7.462, 18.967], [3.74, 9.414, 20.426], [6.702, 7.639, 24.547], [3.608, 5.878, 20.462], [1.12, 0.549, 19.018], [7.849, 9.393, 24.118], [6.222, 0.787, 19.142], [10.311, 0.692, 20.72], [7.507, 2.647, 18.629], [2.599, 5.892, 24.118], [6.376, 9.391, 22.733], [2.597, 2.393, 24.126], [9.136, 4.143, 24.495], [2.226, 2.427, 18.81], [1.445, 0.641, 24.55], [10.385, 9.33, 18.788], [5.194, 8.843, 14.421], [2.458, 4.188, 20.563], [7.34, 5.786, 18.602], [9.136, 0.641, 24.496], [7.624, 3.852, 20.854], [4.946, 4.1, 20.925], [6.164, 9.549, 16.051], [6.693, 0.642, 24.547], [2.516, 0.592, 20.52], [3.887, 0.644, 24.495], [1.448, 4.145, 24.553], [0.014, 7.644, 23.019], [8.886, 2.446, 20.297], [1.085, 7.653, 19.366], [0.013, 4.141, 23.027], [10.333, 7.847, 20.908], [9.103, 5.894, 22.535], [9.141, 7.645, 24.488], [3.856, 5.889, 22.535], [2.598, 9.396, 24.116], [3.854, 2.396, 22.541], [5.261, 4.138, 23.026], [10.376, 3.743, 20.35], [6.378, 5.887, 22.736], [1.106, 4.375, 18.919], [5.077, 7.628, 20.83], [4.958, 2.459, 18.866], [4.395, 0.154, 16.366], [1.424, 7.248, 12.792], [10.176, 5.102, 14.9], [3.442, 2.323, 16.821], [0.988, 3.782, 16.897], [2.684, 9.306, 16.332], [7.136, 2.438, 16.257], [9.767, 0.663, 15.205], [8.768, 7.042, 17.489], [5.068, 1.206, 13.423], [8.707, 10.041, 14.128], [2.408, 9.266, 18.684], [0.164, 2.091, 16.298], [1.618, 0.751, 16.872], [2.555, 3.505, 12.343], [10.424, 6.111, 18.598], [4.924, 5.732, 18.972], [10.11, 1.764, 18.136], [7.01, 0.578, 14.511]]}, "structure_after_r2SCAN": {"cell_angstrom": [10.5, 10.5, 30.0], "elements": "O O O O Si O Si O O O O O Si O O Si Si Si O Si Si O O O Si O Si O O Si O O O Si O O O O O Si Si O O Si O O O O O Si Si O O O O O O Si Si O Si O O O Si Si O O Si O O Si O Hf Hf O O O O O O O O O O O O Hf O O Hf Hf O O O Hf Hf O O Hf O Hf Hf O Hf Hf Hf Hf O O Hf O Hf O O O O O O O O O O Hf O O O O Hf Hf Hf Hf O O O O Hf O Hf O O Hf O O O O Pb Pb O Pb Pb O Pb Pb Ta O Ta O O O O O O", "tags": "0100111100100001010001101111000100100000111011001000101111110001101011012121122222111221122212221112111211211122221211112111212221121222222121111111111111111111111", "positions_angstrom": [[7.958, 3.794, 7.807], [6.409, 8.652, 10.112], [5.118, 6.359, 5.507], [9.864, 5.05, 6.256], [2.888, 9.661, 9.734], [3.172, 3.796, 9.583], [1.408, 2.901, 13.067], [5.59, 9.756, 12.096], [9.252, 0.925, 7.959], [0.346, 1.408, 5.826], [1.754, 2.374, 14.569], [6.62, 9.999, 7.821], [1.799, 3.466, 8.77], [5.679, 4.941, 7.596], [5.818, 0.955, 5.648], [10.509, 7.755, 12.342], [1.825, 1.175, 6.503], [5.478, 8.279, 12.988], [1.164, 7.209, 6.714], [4.845, 2.131, 6.199], [5.746, 4.946, 5.963], [6.527, 3.589, 9.858], [6.466, 2.428, 12.233], [1.703, 10.051, 6.509], [3.39, 4.387, 11.099], [4.137, 7.408, 12.778], [7.897, 6.4, 11.956], [7.461, 4.856, 12.064], [5.318, 7.782, 7.837], [0.31, 5.913, 7.288], [3.46, 8.271, 6.162], [4.918, 4.53, 11.561], [8.858, 8.914, 8.988], [5.643, 9.071, 8.77], [2.912, 8.633, 10.974], [2.117, 8.838, 8.588], [7.311, 4.863, 5.499], [4.976, 3.59, 5.447], [1.847, 2.175, 7.791], [2.095, 8.552, 6.989], [9.362, 7.492, 9.578], [0.832, 1.619, 12.221], [7.541, 0.442, 10.1], [9.296, 1.217, 6.329], [9.292, 6.726, 12.772], [0.393, 4.131, 13.161], [4.357, 10.012, 9.088], [9.771, 6.56, 8.314], [8.191, 6.722, 10.393], [6.4, 3.652, 8.28], [5.002, 7.804, 6.237], [8.697, 2.614, 5.753], [10.508, 7.805, 10.705], [8.28, 0.032, 5.78], [10.138, 0.391, 10.265], [8.137, 9.647, 12.215], [2.817, 5.904, 11.014], [8.913, 0.041, 9.271], [6.978, 9.812, 11.137], [10.408, 9.127, 13.177], [6.719, 10.214, 6.184], [3.318, 1.574, 5.925], [5.481, 2.404, 7.709], [0.797, 2.845, 9.92], [0.861, 1.367, 10.623], [8.514, 4.124, 6.311], [2.221, 0.554, 10.196], [6.064, 8.851, 5.559], [6.368, 3.805, 11.446], [6.714, 7.324, 12.582], [1.253, 4.799, 8.021], [2.828, 7.28, 11.85], [6.956, 2.436, 22.592], [9.654, 9.468, 20.29], [8.421, 2.434, 23.985], [9.551, 3.225, 15.728], [6.458, 7.884, 16.922], [1.703, 5.937, 22.596], [1.703, 9.441, 22.592], [1.706, 2.44, 22.602], [9.679, 9.45, 22.395], [4.467, 7.69, 24.351], [8.348, 0.615, 20.185], [7.469, 0.477, 17.144], [5.762, 9.546, 18.857], [7.273, 4.182, 24.414], [4.43, 9.451, 22.396], [4.121, 2.492, 20.318], [8.362, 8.871, 15.142], [4.465, 4.188, 24.362], [5.843, 7.685, 22.886], [8.425, 5.933, 23.984], [8.383, 8.378, 19.224], [2.028, 7.689, 24.404], [9.681, 2.437, 22.403], [5.837, 0.687, 22.884], [6.964, 4.264, 19.291], [3.12, 7.751, 20.607], [2.865, 6.064, 18.728], [0.587, 0.69, 22.887], [5.566, 0.777, 20.745], [6.604, 7.501, 18.848], [4.299, 9.456, 20.29], [7.278, 7.684, 24.41], [4.161, 5.914, 20.334], [1.652, 0.587, 18.917], [8.426, 9.438, 23.981], [6.769, 0.846, 19.029], [10.88, 0.722, 20.606], [8.026, 2.684, 18.507], [3.175, 5.937, 23.981], [6.952, 9.436, 22.596], [3.174, 2.438, 23.99], [9.713, 4.188, 24.358], [2.74, 2.473, 18.669], [2.021, 0.687, 24.414], [10.919, 9.372, 18.655], [5.421, 8.85, 14.46], [3.01, 4.223, 20.423], [7.914, 5.851, 18.456], [9.712, 0.686, 24.36], [8.197, 3.914, 20.714], [5.511, 4.139, 20.78], [6.533, 9.59, 16.006], [7.27, 0.687, 24.41], [3.082, 0.642, 20.377], [4.463, 0.69, 24.358], [2.025, 4.191, 24.416], [0.59, 7.69, 22.883], [9.438, 2.486, 20.169], [1.638, 7.696, 19.235], [0.589, 4.186, 22.89], [10.897, 7.885, 20.766], [9.68, 5.939, 22.399], [9.717, 7.691, 24.352], [4.433, 5.934, 22.398], [3.174, 9.441, 23.98], [4.43, 2.442, 22.404], [5.837, 4.183, 22.89], [10.924, 3.795, 20.223], [6.954, 5.932, 22.599], [1.63, 4.422, 18.797], [5.638, 7.689, 20.692], [5.477, 2.491, 18.707], [4.781, 0.222, 16.295], [1.487, 7.208, 12.765], [10.654, 5.114, 15.02], [3.879, 2.381, 16.687], [1.413, 3.792, 16.773], [3.092, 9.332, 16.208], [7.507, 2.527, 16.138], [10.039, 0.718, 15.136], [9.31, 7.188, 17.372], [5.21, 1.204, 13.452], [8.952, 10.135, 14.005], [2.943, 9.318, 18.556], [0.542, 2.064, 16.222], [2.022, 0.769, 16.759], [2.735, 3.413, 12.226], [10.98, 6.178, 18.412], [5.482, 5.784, 18.846], [10.58, 1.799, 18.092], [7.258, 0.632, 14.394]]}, "run_times": ["melt and quench of 2 cells with the learned potential PET-MAD, 64 runs (163 atoms): 2,686 to 6,185 s each on 4 vCPUs (AMD EPYC).", "r²SCAN relaxation, 128 runs (163 atoms): 104 to 767 s each on 16 vCPUs (AMD EPYC, Intel Xeon).", "HSE06 single point, 4 runs (163 atoms): 394 to 766 s each on 16 vCPUs (AMD EPYC, Intel Xeon)."]}